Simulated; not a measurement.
{"material": "amorphous C₅₁H₄₉ at 2.213 g/cm³", "nominal_atomic_percent": {"C": 51.0, "H": 49.0}, "how_its_cells_were_made": "Learned potentials (NEPs) cooled 6 melts of about 151 atoms (starting temperature 4000 K) at 8.8 K/ps, at the stated density. Of several coolings of each, the amorphous one of lowest energy was annealed by the learned potential PET-MAD. The amorphous ones were 6 from NEP89. VASP, in r²SCAN+rVV10 without spin, then relaxed each glass's atoms at 0 K. Springs hindered gas molecules from forming while it was hot. The density is an input. So fast a quench leaves far more dangling bonds than a real film has, and the composition may really crystallise or unmix.", "cells": 6, "density": {"method": "It's an input.", "g_per_cm3": 2.21}, "pressure": {"method": "The static pressure at that density, in r²SCAN+rVV10 by our DFT code.", "known_error": "It was within 1.5 GPa of VASP's in 19 films. It depends on the quench, and isn't a prediction of a deposited film's stress.", "caution": "Some of these results are doubtful; see the notes after them.", "gpa": 27.3, "notes_on_the_results": {"caution": ["At this density the quenched network is strongly compressed, so the values below aren't those of a film that is free of stress."]}}, "thermal_conductivity": {"method": "Calculated by the harmonic theory of Allen and Feldman, in r²SCAN+rVV10 without spin, by our plane-wave PAW DFT code. That relaxed each cell's atoms again at its volume, to 0.003 eV/Å, and found its force constants by perturbation theory, at 500 eV and the k-point (¼, ¼, ¼). They were interpolated to 4×4×4 wavevectors, with the long-ranged forces of the Born charges. Those forces are left out in cells 1, 2, 3 and 5, where the filled and empty levels at that k-point, which may be a defect's, lie within 0.5 eV, and the levels there are smeared by 0.05 eV. A mode's diffusivity sums its couplings to the others by the heat flux, and we gave that sum's delta function a Gaussian's standard deviation of 2.6 to 2.7 meV, which is four spacings of the lower half of the modes. The modes have Bose–Einstein statistics, and the structure is frozen at every temperature. Anharmonicity, the long free paths of sound waves, any electrons' heat and a film's interfaces are left out.", "known_error": "It failed its check, and can read far too low. For 17 films of silicon nitride, silicon and carbon at room temperature, it gave a median 0.7 of the measured value, and 0.4 to 1.0 for eight in ten. It told them apart no better than one constant does. Hydrogenated silicon came out at a third of the measured value, and a bulk diamond-like carbon at under a tenth. Three carbon films read 0.8 to 1.5 at room temperature, and 0.4 to 0.9 at 100 K.", "numerical_tests": "In tests on ten networks' cells, more k-points moved the value at 300 K by 1% or less, and the Born charges' forces by up to 3%. Twice the atoms raised silicon's by 11%. VASP's force constants, with our own sum, agreed within about 1% in one cell.", "cautions": ["Some of these results are doubtful; see the notes after them."], "at_300_k_w_per_m_k": 1.29, "its_standard_error_over_the_cells": 0.02, "by_cell_at_300_k_w_per_m_k": {"1": 1.28, "2": 1.33, "3": 1.23, "4": 1.36, "5": 1.26, "6": 1.31}, "thermal_diffusivity_at_300_k_mm2_per_s": 0.647, "by_temperature_w_per_m_k": {"100 K": 0.395, "150 K": 0.671, "200 K": 0.913, "250 K": 1.12, "300 K": 1.29, "400 K": 1.57, "500 K": 1.77, "600 K": 1.91}, "notes_on_the_results": {"cautions": ["In every cell, halving or doubling the Gaussian changes the value at 100 K by 22 to 28%."]}}, "minimum_thermal_conductivity": {"method": "Cahill and Pohl's formula, for comparison, with the speeds of sound from Voigt's averages of VASP's r²SCAN+rVV10 elastic constants. For those a learned potential proposed how the ions follow a strain.", "known_error": "For 17 films, the value at 300 K was a median 0.75 of the measured one, and 0.55 to 1.5 for eight in ten. It told them apart no better than one constant does.", "longitudinal_and_transverse_speeds_km_per_s": [12.3, 6.6], "at_300_k_w_per_m_k": 2.1, "at_high_temperature_w_per_m_k": 4.9}, "thermodynamics": {"method": "Our harmonic sums over the same r²SCAN+rVV10 modes of our DFT code, at constant volume.", "known_error": "They weren't checked against measurements. They leave out anharmonicity, expansion, the glass transition and the configurational entropy.", "heat_capacity_j_per_g_k": {"100 K": 0.144, "150 K": 0.308, "200 K": 0.493, "250 K": 0.693, "300 K": 0.904, "400 K": 1.32, "500 K": 1.69, "600 K": 1.99}, "vibrational_entropy_at_300_k_j_per_k_and_mole_of_atoms": 3.56, "zero_point_energy_mev_per_atom": 253.0}, "vibrations": {"method": "Our sums over the same harmonic r²SCAN+rVV10 modes and Allen–Feldman diffusivities of our DFT code, with the cells pooled. A participation ratio is 1 where all atoms share a mode's energy equally.", "known_error": "They weren't checked against measurements. In four cells of various glasses, VASP's wavenumbers agreed within about 5 cm⁻¹ (root mean square). So small a cell describes the lowest band poorly, and overstates a localised mode's participation ratio.", "columns": ["per cent of the modes", "their mean diffusivity in mm²/s", "per cent of the conductivity at 300 K", "their mean participation ratio at Γ", "per cent of the infrared intensity at Γ, by the Born charges of cells 4 and 6"], "by_wavenumber_per_cm": {"0 to 200": [2.0, 1.82, 22.4, 0.3, 0.1], "200 to 400": [7.7, 0.863, 35.9, 0.33, 1.8], "400 to 600": [9.5, 0.6, 23.5, 0.38, 4.3], "600 to 800": [8.3, 0.429, 9.9, 0.33, 9.4], "800 to 1000": [8.9, 0.267, 3.9, 0.32, 7.6], "1000 to 1200": [12.5, 0.213, 2.5, 0.34, 7.3], "1200 to 1400": [19.2, 0.158, 1.5, 0.32, 15.6], "1400 to 1600": [13.5, 0.082, 0.3, 0.18, 17.9], "1600 to 1800": [2.0, 0.014, 0.0, 0.03, 4.5], "2800 to 3000": [0.4, 0.001, 0.0, 0.01, 3.9], "3000 to 3200": [7.7, 0.004, 0.0, 0.01, 17.5], "3200 to 3400": [7.7, 0.004, 0.0, 0.02, 8.5], "3400 to 3600": [0.6, 0.0, 0.0, 0.01, 1.4]}}, "run_times": ["r²SCAN+rVV10 relaxation, perturbation theory and Allen–Feldman sums in our DFT code, 4 runs (151 atoms): 461 to 562 s each on 16 vCPUs (AMD EPYC).", "r²SCAN+rVV10 relaxation, perturbation theory with a field and Allen–Feldman sums in our DFT code, 2 runs (151 atoms): 577 to 643 s each on 16 vCPUs (AMD EPYC)."]}